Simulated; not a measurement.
{"formula": "Ba3AlN3", "space_group": "P2_1/c", "property": "electric field gradients and quadrupole couplings", "method": {"name": "r²SCAN", "program": "dft", "known_error": "In our tests on 74 crystals, 83 quadrupole couplings of various elements lay typically 10% from the measured ones, and within 25% four times in five, though small ones can be far off."}, "notes": ["The gradients are for atoms at rest. Vzz is the tensor's principal value of largest size. A coupling is the size of eQVzz/h, for the isotope's tabulated quadrupole moment Q (Stone, IAEA, INDC(NDS)-0833, 2021). A site's number counts its element's sites in the structure's order.", "The remaining notes are on the crystal's structure and ground state.", "The gap in r²SCAN is typically 20 to 30% too narrow, by our tests."], "caution": "Some of these results are doubtful; see the notes after them.", "structure": {"cell": {"a": 7.757, "b": 6.687, "c": 10.675, "beta": 95.62}, "sites": [["Ba", "4e", 0.0371, 0.1402, 0.1577], ["Ba", "4e", 0.3438, 0.1808, 0.9387], ["Ba", "4e", 0.3694, 0.679, 0.7948], ["Al", "4e", 0.1467, 0.5828, 0.0656], ["N", "4e", 0.1025, 0.0507, 0.4052], ["N", "4e", 0.238, 0.6502, 0.5461], ["N", "4e", 0.2902, 0.054, 0.6976]], "relaxed_in": "r²SCAN", "starting_structure": "a calculated one from the Alexandria database"}, "values": {"sites": {"Ba1": {"Vzz_1e21_V_per_m2": -14.0, "asymmetry": 0.74, "isotope": "137Ba", "quadrupole_coupling_size_MHz": 79.7, "highest_NQR_line_MHz": 43.4}, "Ba2": {"Vzz_1e21_V_per_m2": 7.49, "asymmetry": 0.93, "isotope": "137Ba", "quadrupole_coupling_size_MHz": 42.7, "highest_NQR_line_MHz": 24.2}, "Ba3": {"Vzz_1e21_V_per_m2": 11.0, "asymmetry": 0.1, "isotope": "137Ba", "quadrupole_coupling_size_MHz": 62.8, "highest_NQR_line_MHz": 31.5}, "Al": {"Vzz_1e21_V_per_m2": 2.01, "asymmetry": 0.32, "Vzz_axis": "at 61° to its shortest bond (to N)", "isotope": "27Al", "quadrupole_coupling_size_MHz": 7.13, "highest_NQR_line_MHz": 2.1}, "N1": {"Vzz_1e21_V_per_m2": 1.77, "asymmetry": 0.85, "isotope": "14N", "quadrupole_coupling_size_MHz": 0.877, "highest_NQR_line_MHz": 0.845}, "N2": {"Vzz_1e21_V_per_m2": -1.15, "asymmetry": 0.77, "isotope": "14N", "quadrupole_coupling_size_MHz": 0.568, "highest_NQR_line_MHz": 0.535}, "N3": {"Vzz_1e21_V_per_m2": 1.26, "asymmetry": 0.72, "isotope": "14N", "quadrupole_coupling_size_MHz": 0.623, "highest_NQR_line_MHz": 0.579}}}, "ground_state": {"method": "r²SCAN", "program": "dft", "energy_above_hull_meV_per_atom": 57, "magnetic_order": "none"}, "notes_on_the_results": {"notes": ["By Löwdin's projections, Al's p orbital along the axis of Vzz holds 0.50 electrons, and the two across it 0.52 each on average. These counts move charge from anions to cations, so they compare only between sites with like neighbours, and to about 0.03 electron. In our tests an imbalance of under 0.2 electron followed the gradient poorly.", "Where the asymmetry is near 1, Vzz's sign and axis say little.", "The remaining notes are on the crystal's structure and ground state.", "Learned potentials relaxed some other structures of this formula and put them higher, and DFT didn't calculate them, so one may still be lower."]}, "run_times": {"this_property": ["r²SCAN single point with electric field gradients (28 atoms, 72 k-points): 13 s on 16 vCPUs (AMD EPYC).", "r²SCAN single point (28 atoms, 72 k-points): 26 s on 16 vCPUs (AMD EPYC).", "Together these used 10 vCPU-minutes."]}}